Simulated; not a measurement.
{"formula": "Ba3Sc2WO9", "space_group": "P-3m1", "property": "lattice thermal conductivity", "of": {"temperature_K": 600}, "method": {"name": "the phonons' Boltzmann equation with three-phonon, four-phonon and isotope scattering, and wave-like tunnelling between branches, on forces from r²SCAN", "program": "The DFT code, phono3py 4.13 and FourPhonon 1.3, with our own scripts for the force constants", "known_error": "In our test of r²SCAN near 300 K on 7 crystals with such strongly damped phonons, it was typically a factor of 1.4 from the measured value, and mostly too low."}, "notes": ["The crystal is taken as perfectly ordered, and any mixing of its elements on one kind of site, as in a solid solution, would usually lower the conductivity, and greatly if their masses differ widely.", "The conductivity is a mean over directions, for the perfect lattice as it is at 0 K, whether or not that survives to this temperature.", "The force constants were fitted to the forces in 84 randomly displaced supercells, with Born charges found by perturbation theory with r²SCAN.", "The strongest bonds set the cubic forces' share, which says little of a loosely held atom.", "The carriers' medians are weighted by the heat that each mode carries, and that of the free path needn't be the product of the other two. These medians follow whichever modes still carry the heat, so more scattering can raise them.", "Branches are counted from the lowest at each wavevector.", "The phonons' mesh has 567 wavevectors, and a listed mode's share of the heat is that of all its equivalent wavevectors together. The modes nearest Γ also stand for the longer waves that the mesh misses, so their shares, and those of the lowest frequencies, depend on the mesh.", "Tunnelling between branches is in the conductivity, and is left out of the shares of the heat and of the medians.", "An element's sites are numbered in the order in which the structure lists them.", "Wavevectors q are in the reciprocal axes of the conventional cell.", "The values leave out spin–orbit coupling.", "The remaining notes are on the crystal's structure and ground state.", "The gap in r²SCAN is typically 20 to 30% too narrow, by our tests."], "caution": "Some of these results are doubtful; see the notes after them.", "values": {"conductivity_W_per_m_K": 2.8, "conductivity_by_axis_W_per_m_K": {"a": 2.8, "b": 2.8, "c": 2.9}, "isotopically_pure_conductivity_W_per_m_K": 2.8, "conductivity_in_100_nm_grains_W_per_m_K": 2.4, "frequency_below_which_heat_is_carried_in_100_nm_grains_cm-1": {"50%": 81, "90%": 331}, "percent_of_heat_by_the_lowest_three_branches_in_100_nm_grains": 54, "lattice_thermal_diffusivity_mm2_per_s": 1.0, "isochoric_heat_capacity_MJ_per_m3_K": 2.79, "heat_carriers": {"median_free_path_nm": 11, "median_speed_km_per_s": 2.9, "median_lifetime_ps": 3.8, "percent_of_heat_capacity_that_carries_half_the_heat": 0.95}, "frequency_below_which_heat_is_carried_cm-1": {"50%": 68, "90%": 316}, "percent_of_heat_by_frequency_cm-1": {"0 to 50": 34, "50 to 100": 30, "100 to 150": 8, "150 to 200": 6, "200 to 250": 6, "250 to 300": 4, "300 to 350": 6, "350 to 400": 3, "over 400": 3}, "percent_of_heat_by_branch": {"1": 18, "2": 22, "3": 22, "4": 1, "5": 1, "6": 1, "7 to 45": 36}, "modes_that_carry_the_most_heat": [{"branch": 3, "at": "q = (1/9, 0, 0)", "equivalent_wavevectors": 6, "frequency_cm-1": 45, "speed_km_per_s": 5.9, "lifetime_ps": 11, "percent_of_heat": 6.6}, {"branch": 2, "at": "q = (1/9, 0, 0)", "equivalent_wavevectors": 6, "frequency_cm-1": 26, "speed_km_per_s": 3.4, "lifetime_ps": 19, "percent_of_heat": 4.2}, {"branch": 3, "at": "q = (0, 0, 1/7)", "equivalent_wavevectors": 2, "frequency_cm-1": 42, "speed_km_per_s": 6.0, "lifetime_ps": 17, "percent_of_heat": 3.7}, {"branch": 1, "at": "q = (1/9, 0, 0)", "equivalent_wavevectors": 6, "frequency_cm-1": 26, "speed_km_per_s": 3.4, "lifetime_ps": 16, "percent_of_heat": 3.3}, {"branch": 3, "at": "q = (1/9, 0, 1/7)", "equivalent_wavevectors": 6, "frequency_cm-1": 60, "speed_km_per_s": 5.4, "lifetime_ps": 7.3, "percent_of_heat": 3.3}, {"branch": 3, "at": "q = (0, 1/9, 1/7)", "equivalent_wavevectors": 6, "frequency_cm-1": 58, "speed_km_per_s": 5.3, "lifetime_ps": 5.7, "percent_of_heat": 2.5}, {"branch": 2, "at": "q = (0, 1/9, 1/7)", "equivalent_wavevectors": 6, "frequency_cm-1": 36, "speed_km_per_s": 3.4, "lifetime_ps": 14, "percent_of_heat": 2.4}, {"branch": 2, "at": "q = (1/9, 0, 1/7)", "equivalent_wavevectors": 6, "frequency_cm-1": 36, "speed_km_per_s": 3.4, "lifetime_ps": 13, "percent_of_heat": 2.3}], "heat_capacity_weighted_anharmonic_linewidth_percent_of_frequency": 4.7, "cubic_forces_at_classical_thermal_displacements_percent_of_harmonic": 20, "four_phonon_percent_of_heat_carrying_phonons_scattering": 15, "tunnelling_percent_of_conductivity": 25}, "structure": {"cell": {"a": 5.823, "c": 7.149}, "sites": [["Ba", "1a", 0, 0, 0], ["Ba", "2d", "1/3", "2/3", 0.3243], ["Sc", "2d", "1/3", "2/3", 0.8431], ["W", "1b", 0, 0, 0.5], ["O", "3e", 0.5, 0, 0], ["O", "6i", 0.157, 0.843, 0.6546]], "relaxed_in": "r²SCAN", "starting_structure": "a calculated one, made by putting other elements into a structure from the Materials Project or the Crystallography Open Database and relaxing it with the learned potential PET-OMat"}, "ground_state": {"method": "r²SCAN", "program": "dft", "energy_above_hull_meV_per_atom": 0, "magnetic_order": "none"}, "notes_on_the_results": {"notes": ["The conductivity would be 14% higher without four-phonon scattering, and unchanged in the relaxation-time approximation.", "Our own correction for the longest sound waves, which phono3py's mesh samples poorly, gives 10% of the conductivity.", "The grains' walls are taken to scatter every phonon. The conductivity in grains includes 0.70 W/(m K) of tunnelling, which was calculated again with the walls' scattering added to the modes' widths.", "Tunnelling isn't calculated again for the mean values without four-phonon scattering and with one isotope of each element, but is held at 0.70 W/(m K).", "By the fitted force constants, the lowest optical mode at Γ is 97 cm⁻¹, moving the atoms mostly along c, with 92% of its kinetic energy on Ba (46% on Ba2 and 45% on Ba1); and the lowest mode of the waves that double the cell, at A, is 69 cm⁻¹, moving the atoms mostly perpendicular to c, with 61% of its kinetic energy on Ba (61% on Ba2), 27% on W and 10% on O (10% on O2). A mode can be low because its atoms are heavy, so these shares needn't show which atom is held most loosely.", "At 600 K its phonons are strongly damped. Heat then also shifts their frequencies, which is left out, and can change the value by a third or more.", "A separate calculation of its harmonic spectrum, by frozen waves, found no imaginary mode at its own wavevectors."]}, "run_times": {"this_property": ["Drawing of randomly displaced supercells: 2 s on 4 vCPUs (AMD EPYC).", "r²SCAN single point, 72 runs: from 9 s (75 atoms, 4 k-points) to 20 s (75 atoms, 9 k-points) on 16 vCPUs (AMD EPYC), summing to 15 min.", "r²SCAN single point, 16 runs (45 atoms): from 16 s (6 k-points) to 23 s (2×2×2 k-mesh) on 4 vCPUs (AMD EPYC), summing to 5.5 min.", "r²SCAN DFPT permittivity and Born charges with their ground state (15 atoms, 100 k-points, further k-points of its own for the field's response): 13 s on 16 vCPUs (AMD EPYC).", "phono3py and FourPhonon, phonon Boltzmann transport with three-phonon scattering and randomly sampled four-phonon processes, after a fit of force constants to given forces (15 atoms, 567 three-phonon q-points): 5.5 min on 16 vCPUs (AMD EPYC).", "Together these used 5.8 vCPU-hours."]}}